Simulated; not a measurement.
{"formula": "Ca3Y2TaN6", "space_group": "C2/m", "property": "band gap", "method": {"name": "HSE06, without phonons or spin–orbit coupling", "program": "dft", "known_error": "In our tests HSE06 left no gap in two magnets that are measured to have one of about 1 eV or more."}, "notes": ["The calculation keeps the crystal's symmetry, so it could miss a gap that needs orbitals or charges to order, or atoms to pair."], "caution": "Some of these results are doubtful; see the notes after them.", "structure": {"cell": {"a": 5.86, "b": 10.153, "c": 5.937, "beta": 109.26}, "sites": [["Ca", "2a", 0, 0, 0], ["Ca", "4g", 0, 0.3359, 0], ["Y", "4h", 0, 0.1667, 0.5], ["Ta", "2d", 0, 0.5, 0.5], ["N", "4i", 0.2688, 0, 0.7168], ["N", "8j", 0.2253, 0.348, 0.7203]], "relaxed_in": "r²SCAN", "starting_structure": "a calculated one from the Alexandria database"}, "values": {"band_gap_eV": 0.0, "sizes_of_the_largest_moments_within_atomic_spheres_μB": {"N": 0.17}}, "ground_state": {"method": "r²SCAN", "program": "dft", "energy_above_hull_meV_per_atom": 76, "band_gap_eV": 0.0, "band_gap_with_spin_orbit_eV": 0.0, "magnetic_order": "ferromagnetic", "kind_of_order_is_decided_in_this_method": false}, "notes_on_the_results": {"notes": ["It isn't counted as a half-metal in HSE06: the majority spin has a gap of 2.11 eV, but the Fermi level lies at or beyond its lower edge.", "HSE06's run for the gap ends with other moments than the ground state's: the net moment per formula unit goes from 0.36 to 0.96 μB.", "The remaining notes are on the crystal's structure and ground state.", "The magnetic order is undecided, since no order with opposed spins was tried. DFT often gives a metal weak moments that the real one lacks, so this one's may not be real.", "The ground state's Fermi level lies about 0.5 eV below a gap of about 1.3 eV, with 1 hole between them for every 12 atoms."]}, "run_times": {"this_property": ["HSE06 single point with band energies (12 atoms, 100 k-points, bands at 12 k-points, spin-polarised): 49 s on 16 vCPUs (AMD EPYC).", "PBEsol+U single point (12 atoms, 3×3×3 k-mesh, spin-polarised): 8 s on 4 vCPUs (AMD EPYC).", "HSE06 single point (12 atoms, 100 k-points, spin-polarised): 71 s on 16 vCPUs (AMD EPYC).", "Together these used 33 vCPU-minutes."]}}